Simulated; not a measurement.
{"formula": "NpPuO6Br2", "space_group": "C2/m", "property": "Mössbauer parameters", "of": {"nucleus": "237Np"}, "method": {"name": "r²SCAN", "program": "dft", "known_error": "In our tests its isomer shifts missed 6 measured ones by 6 mm/s on average, of a range of 92."}, "notes": ["The parameters are for atoms at rest. They are calculated with harder PAW data than usual. Velocities are for the γ ray of 59.54 keV. They are calculated without the U, on the structure and in the magnetic order that r²SCAN+U gave. The coupling is eQVzz, for the ground level's tabulated quadrupole moment Q of +3886 mb (Stone, IAEA, INDC(NDS)-0833, 2021).", "The isomer shift is against NpAl₂, from the density at the nucleus by a straight line that is fitted to the measured shifts of 6 sites. So few sites, of which only one is in a metal, make the known error itself unsure. The one of Np(VI) was missed by 16 mm/s when it was left out of the fit. We haven't compared this nucleus's calculated couplings with measured ones.", "Spin–orbit coupling is left out, which can move the gradients at and beside Np and Pu. In our tests it moved some heavy elements' by next to nothing, and Bi's in Bi₂Se₃ by over half.", "The gradients are those of the magnetic state, whose order, uneven filling of the orbitals or slight distortion can give a site a gradient or an asymmetry that the structure's symmetry forbids.", "A range runs over a site's atoms, which the magnetic state makes differ.", "The remaining notes are on the crystal's structure and ground state.", "r²SCAN+U can choose the wrong magnetic order, or give one to a crystal that really has none."], "caution": "The crystal's structure or ground state is in some doubt; see the notes after the results.", "structure": {"cell": {"a": 12.09, "b": 5.695, "c": 6.165, "beta": 90.66}, "sites": [["Np", "2a", 0, 0, 0], ["Pu", "2d", 0, 0.5, 0.5], ["Br", "4i", 0.2446, 0, 1.001], ["O", "4i", 0.3575, 0, 0.5059], ["O", "8j", 0.0006, 0.2299, 0.2172]], "relaxed_in": "r²SCAN+U (U = 1 eV on Np and 1 eV on Pu)", "starting_structure": "a calculated one from the Alexandria database"}, "values": {"sites": {"Np": {"isomer_shift_mm_per_s": {"from": -72, "to": -67}, "quadrupole_coupling_mm_per_s": null}}}, "ground_state": {"method": "r²SCAN+U", "program": "dft", "energy_above_hull_meV_per_atom": 141, "magnetic_order": "ferrimagnetic", "kind_of_order_is_decided_in_this_method": false}, "notes_on_the_results": {"notes": ["At Np the calculation gives a quadrupole coupling eQVzz of −48.67 to −18.18 mm/s, from Vzz = −24.9 to −9.3 along a and η = 0.35 to 0.79, with Vzz in 10²¹ V/m².", "No quadrupole coupling is given as a value, since the f shell may be partly filled, and this calculation can't be relied on for which of its orbitals are filled.", "No hyperfine field is given, since at Np it usually comes mostly from the 5f electrons' orbital moment, which needs spin–orbit coupling.", "The remaining notes are on the crystal's structure and ground state.", "Started from a learned potential's guess instead, DFT relaxes the crystal into another form, with space group P-1 and 21.16 Å³ per atom, which is 11 meV per atom lower, and which the energy above the hull doesn't count.", "The ground state's moments on plutonium are the spins alone, without the orbital moments that spin–orbit coupling brings. The real moments on plutonium, and their order, may be quite different, or they may vanish.", "The magnetic order is undecided, since the lowest states are too close to rank with confidence.", "In its magnetic order, a distortion shifts atoms by up to 0.03 Å, which is averaged out in the structure that is given.", "The electrons with a U may settle in several states, and this is the lowest that a search found in this cell. An order of f orbitals can distort a crystal far more here than it really does.", "The crystal comes out as a metal with its U, which suits insulators: a U favours moments, and an order of charges or orbitals that would open a gap can be missed."]}, "run_times": {"this_property": ["r²SCAN single point (20 atoms, 24 k-points, spin-polarised): 2.4 min on 4 vCPUs (Intel Xeon).", "r²SCAN single point (20 atoms, 192 k-points, spin-polarised): 3.7 min on 16 vCPUs (Intel Xeon).", "r²SCAN single point with electric field gradients, 2 runs (20 atoms, spin-polarised, 800 eV cutoff): 11 min (192 k-points) and 44 min (448 k-points) on 16 vCPUs (Intel Xeon).", "Together these used 16 vCPU-hours."]}}